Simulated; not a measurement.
{"formula": "MgSnP2", "space_group": "I-42d", "property": "Seebeck coefficient against doping and temperature", "of": {"carriers": "electrons"}, "method": {"name": "Boltzmann equation at a constant relaxation time, on r²SCAN's bands with spin–orbit coupling", "program": "The DFT code and BoltzTraP2 26.3.1"}, "notes": ["BoltzTraP2 interpolated the bands from 212 k-points that symmetry leaves distinct, and misses further points near the edges by about 2 meV.", "Each mass is that of one parabolic band with as many electrons and the same conductivity or Seebeck coefficient.", "The values without an axis are for grains of all orientations side by side.", "While one sign of carrier conducts, the coefficient depends on how the relaxation time changes with energy, and not on its length. The second set of values has scattering in proportion to the density of states, which in doped crystals missed measurements by more, nearly always falling short, and sometimes had the wrong sign.", "Doping only moves the Fermi level in the static crystal's bands, which is crude at 10²¹ per cm³. Phonon drag and polarons are left out, and whether the crystal can be so doped or so heated isn't calculated.", "The remaining notes are on the crystal's structure and ground state.", "The gap in r²SCAN is typically 20 to 30% too narrow, by our tests."], "caution": "Some of these results are doubtful; see the notes after them.", "structure": {"cell": {"a": 5.901, "c": 11.496}, "sites": [["Mg", "4a", 0, 0, 0], ["Sn", "4b", 0, 0, 0.5], ["P", "8d", 0.2537, 0.25, 0.125]], "relaxed_in": "r²SCAN", "starting_structure": "a calculated one from the Materials Project"}, "values": {"net_doping_per_cm3": [1e+18, 1e+19, 1e+20, 1e+21], "seebeck_coefficient_microvolt_per_K": {"300 K": [-277, -122, -120, -67], "600 K": [-483, -311, -217, -119], "900 K": [-653, -460, -296, -158]}, "seebeck_coefficient_with_scattering_by_density_of_states_microvolt_per_K": {"300 K": [-218, -59, 62, -14], "600 K": [-333, -148, -2, 6], "900 K": [-442, -247, -74, 11]}, "seebeck_coefficient_by_axis_microvolt_per_K": {"a": {"300 K": [-278, -122, -121, -69], "600 K": [-485, -313, -220, -124], "900 K": [-659, -466, -302, -165]}, "c": {"300 K": [-276, -123, -119, -62], "600 K": [-479, -307, -209, -108], "900 K": [-640, -447, -282, -142]}}, "conductivity_over_relaxation_time_1e18_per_ohm_m_s": {"300 K": [0.15, 1.3, 7.9, 52], "600 K": [0.098, 0.91, 6.8, 47], "900 K": [0.062, 0.61, 5.4, 42]}, "conductivity_over_relaxation_time_by_axis_1e18_per_ohm_m_s": {"a": {"300 K": [0.15, 1.3, 7.9, 54], "600 K": [0.099, 0.92, 6.9, 50], "900 K": [0.064, 0.63, 5.6, 44]}, "c": {"300 K": [0.14, 1.3, 7.9, 48], "600 K": [0.095, 0.88, 6.5, 43], "900 K": [0.058, 0.57, 5.0, 36]}}, "undoped_seebeck_coefficient_microvolt_per_K": {"900 K": -336}, "undoped_seebeck_coefficient_with_scattering_by_density_of_states_microvolt_per_K": {"900 K": -910}, "undoped_seebeck_coefficient_by_axis_microvolt_per_K": {"a": {"900 K": -366}, "c": {"900 K": -274}}, "undoped_conductivity_over_relaxation_time_1e18_per_ohm_m_s": {"900 K": 0.00011}, "undoped_conductivity_over_relaxation_time_by_axis_1e18_per_ohm_m_s": {"a": {"900 K": 0.00011}, "c": {"900 K": 0.00011}}, "undoped_carriers_of_each_sign_per_cm3": {"900 K": 1200000000000000.0}, "fermi_level_above_the_conduction_band_bottom_eV": {"300 K": [-0.01, 0.08, 0.21, 0.36], "600 K": [-0.12, 0.01, 0.15, 0.33], "900 K": [-0.29, -0.11, 0.07, 0.29]}, "conductivity_mass_in_electron_masses": {"300 K": [0.19, 0.21, 0.35, 0.54], "600 K": [0.29, 0.31, 0.42, 0.59], "900 K": [0.45, 0.46, 0.52, 0.68]}, "seebeck_mass_in_electron_masses": {"300 K": [0.18, 0.21, 0.97, 2.3], "600 K": [0.46, 0.56, 1.2, 2.2], "900 K": [1.1, 1.2, 1.5, 2.2]}, "highest_power_factor_over_relaxation_time_1e10_W_per_m_K2_s": {"300 K": 23, "600 K": 68, "900 K": 100}, "doping_at_that_power_factor_per_cm3": {"300 K": 9e+20, "600 K": 1e+21, "900 K": 1e+21}, "seebeck_coefficient_at_that_power_factor_microvolt_per_K": {"300 K": -70, "600 K": -119, "900 K": -158}, "with_a_coefficient_of_at_least_100_microvolt_per_K": {"highest_power_factor_over_relaxation_time_1e10_W_per_m_K2_s": {"300 K": 20}, "doping_at_that_power_factor_per_cm3": {"300 K": 3e+20}, "seebeck_coefficient_at_that_power_factor_microvolt_per_K": {"300 K": -100}}, "gap_of_these_bands_eV": 1.76}, "ground_state": {"method": "r²SCAN", "program": "dft", "energy_above_hull_meV_per_atom": 0, "magnetic_order": "none"}, "notes_on_the_results": {"notes": ["The bands have a gap of 1.76 eV, against a gap of 1.76 eV without spin–orbit coupling.", "Within 0.3 eV of their bottom, the conduction bands have minima at Γ (one valley), at a point near k = (0.11, 0, 1) (4 valleys, 0.19 eV higher), at Γ (one valley, 0.20 eV higher) and at the zone-boundary point k = (0.5, 0.5, 0) (2 valleys, shared by 2 bands, 0.23 eV higher). Here k is in the reciprocal axes of the conventional cell. Valleys with a barrier of under 15 meV between them count as one.", "The undoped values hang on the gap, and the coefficient above all on the assumption that electrons and holes have the same relaxation time. At 900 K they hold only for a perfect crystal, since a real one's defects can outnumber so few carriers. At 900 K the coefficient can be tens of μV/K off, since the sums count no state over 18 kT from the Fermi level. At 300 and 600 K the gap is too wide for the sums to give them.", "The highest power factor is sought among the dopings of 10¹⁷ to 10²¹ per cm³ that give the coefficient the carriers' own sign, and leave the Fermi level within 0.5 eV of the gap. At 600 and 900 K it is still rising at one of those limits. At 300 K its coefficient is under 100 μV/K in size, so the carriers' own conduction of heat would leave a poor thermoelectric."], "on_the_method": {"known_error": "In our only tests with gaps over 1 eV in r²SCAN, on three oxides and TiCoSb, whose gaps reach 2.2 eV, it fell short of all 14 measured coefficients, typically by a third."}}, "run_times": {"this_property": ["r²SCAN+SOC single point with band energies, 3 runs (8 atoms, 75 k-points): from 8 s (bands at 27 k-points) to 27 s (bands at 110 k-points) on 16 vCPUs (AMD EPYC), summing to 59 s.", "r²SCAN+SOC single point with band energies (8 atoms, 75 k-points, bands at 3 k-points): 14 s on 4 vCPUs (AMD EPYC).", "BoltzTraP2, band interpolation and Boltzmann transport (8 atoms, 20 bands, 212 irreducible k-points): 12 s on 4 vCPUs (AMD EPYC).", "BoltzTraP2, band interpolation and search for valleys (8 atoms, 20 bands, 212 irreducible k-points): 13 s on 4 vCPUs (AMD EPYC).", "Together these used 18 vCPU-minutes."]}}